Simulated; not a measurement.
{"formula": "FeRhPd2", "space_group": "P4mm", "property": "electric field gradients and quadrupole couplings", "method": {"name": "r²SCAN", "program": "our DFT code", "known_error": "In our tests on 74 crystals, none a known magnet or with a U, 83 quadrupole couplings lay typically 10% from the measured ones, but small ones can be far off, and in four salts with nearly degenerate d orbitals Fe's Mössbauer splittings were mostly 1.6 to 3 times too large."}, "notes": ["The gradients are for atoms at rest. Vzz is the tensor's principal value of largest size. A coupling is the size of eQVzz/h, for the isotope's tabulated quadrupole moment Q (Stone, IAEA, INDC(NDS)-0833, 2021). A site's number counts its element's sites in the structure's order.", "The gradients are those of the magnetic state, whose order, uneven filling of the orbitals or slight distortion can give a site a gradient or an asymmetry that the structure's symmetry forbids. Where it makes a site's atoms differ, the largest is given. An NQR line leaves out the hyperfine field of that order, which would split it.", "The remaining notes are on the crystal's structure and ground state.", "r²SCAN puts the magnetic metals Cr, Fe and Co too low in energy beside many of their compounds, so one that has been made can seem unstable, most of all where that element is among its competing phases.", "r²SCAN can give a metal moments that are too large, or that the real one lacks, and can choose the wrong order."], "caution": "Some of these results are doubtful; see the notes after them.", "structure": {"cell": {"a": 2.806, "c": 7.24}, "sites": [["Fe", "1a", 0, 0, 0], ["Rh", "1b", 0.5, 0.5, 0.2194], ["Pd", "1a", 0, 0, 0.4884], ["Pd", "1b", 0.5, 0.5, 0.7634]], "relaxed_in": "r²SCAN", "starting_structure": "a calculated one from the Alexandria database"}, "values": {"sites": {"Fe": {"Vzz_1e21_V_per_m2": -0.47, "asymmetry": 0.0}, "Rh": {"Vzz_1e21_V_per_m2": 1.47, "asymmetry": 0.0}, "Pd1": {"Vzz_1e21_V_per_m2": -0.48, "asymmetry": 0.0, "Vzz_axis": "along c", "isotope": "105Pd", "quadrupole_coupling_size_MHz": 7.72, "highest_NQR_line_MHz": 2.32}, "Pd2": {"Vzz_1e21_V_per_m2": 1.15, "asymmetry": 0.0, "Vzz_axis": "along c", "isotope": "105Pd", "quadrupole_coupling_size_MHz": 18.4, "highest_NQR_line_MHz": 5.51}}}, "ground_state": {"method": "r²SCAN", "program": "our DFT code", "energy_above_hull_meV_per_atom": 58, "magnetic_order": "ferromagnetic"}, "notes_on_the_results": {"notes": ["By Löwdin's projections, Pd1's d orbitals hold 9.33 electrons, and dxy + dx²−y² − (dxz + dyz)/2 − dz² is −0.02, with z along the axis of Vzz; Pd2's d orbitals hold 9.36 electrons, and dxy + dx²−y² − (dxz + dyz)/2 − dz² is −0.01, with z along the axis of Vzz. These counts move charge from anions to cations, so they compare only between sites with like neighbours, and to about 0.03 electron. A positive imbalance makes Vzz more positive, but uneven p orbitals, which aren't counted, often outweigh it.", "The gradient at Pd1 and Pd2 is what is left of large parts that cancel. In our repeats of gradients over 0.3 × 10²¹ V/m² that passed our other checks, our DFT code's and VASP's sizes differed by over a quarter at 3 of 36 sites of Pd and 12 of 55 of Pt.", "At Fe and Rh, a coarser mesh of k-points may change the gradient by up to a quarter, or by 0.04 × 10²¹ V/m² where it is small.", "The remaining notes are on the crystal's structure and ground state.", "The ground state leaves out spin–orbit coupling, which is strong on Rh, and can change or remove the moments, and with them the order and any gap."]}, "run_times": {"this_property": ["Our DFT code, r²SCAN single point with electric field gradients, 2 runs (4 atoms, spin-polarised): 56 s (7,056 k-points) and 2.6 min (17,248 k-points) on 16 vCPUs (AMD EPYC).", "Our DFT code, r²SCAN single point (4 atoms, 3,888 k-points, spin-polarised): 3.0 min on 4 vCPUs (AMD EPYC).", "Together these used 68 vCPU-minutes."]}}